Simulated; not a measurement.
{"reaction": "PbEt → Pb + Et", "what": "Loss of Et from ethyllead as a radical, in the gas", "ligands": {"Et": "ethyl"}, "about": "Each species is calculated as one uncharged molecule in vacuum, in its lowest form found, whatever its form in a real solid, liquid or vapour. Molecules are chosen to fill series, and some have never been made.", "series": ["Loss of Et from MEt as a radical, in the gas", "Loss of X from PbX as a radical, in the gas", "Loss of Et from PbEtₙ as a radical, in the gas"], "method": {"program": "Our DFT code, in Gaussian basis sets, with all electrons and scalar relativity (X2C).", "structures": "Shapes, conformers and spins were searched with the learned potential OrbMol-v2. The lowest few of each spin were then relaxed in PBE0-D3(BJ), which also gave the harmonic vibrations. That used x2c-TZVPPall on C and H, and the energies' basis on other atoms.", "energies": "Single points on those structures, each with a search for lower electronic states, in x2c-TZVPPall (quadruple zeta from K on) with added diffuse functions, and with no counterpoise correction. Open shells are unrestricted, and so is a singlet where that lowers it. Each species has the spin that is lowest in ωB97M-V, which is the main method. ωB97M(2) is a double hybrid.", "CCSD(T)": "On restricted Hartree–Fock orbitals, in x2c-TZVPPall, plus MP2's change on going to x2c-QZVPPall with added diffuse functions. Hf to Hg instead have cc-pwCVTZ-PP and cc-pwCVQZ-PP, with core potentials. The valence is correlated, with any shells just under it, and the rest is frozen. It isn't extrapolated to a complete basis.", "ωB97M-V in PySCF": "A repeat in a second code, PySCF, on the same structures, in def2-TZVPPD, which has core potentials beyond Kr and otherwise no relativity.", "thermal_terms": "An ideal gas at 1 bar, of rigid rotors with PBE0-D3(BJ)'s unscaled harmonic vibrations. The entropy of modes under about 100 cm⁻¹ is damped by Grimme's formula. Only one conformer counts, so entropies and free energies of floppy molecules are rough. All the methods share these terms, and the spin–orbit shift.", "charges_and_bond_orders": "Intrinsic charges and spin populations come from our DFT code's own form of intrinsic atomic orbitals, and bond orders are Wiberg–Mayer indices in similar orbitals.", "spin_orbit_coupling": "Its shift is that of self-consistent two-component PBE0, in a triple-zeta basis with spin–orbit core potentials on heavy atoms. A light degenerate radical has its first-order lowering instead, and a free F, Cl or Br atom has its hydride's shift plus that lowering (an atom's from our DFT code's built-in PBE atom)."}, "check_against_measurements": "On 36 measured main-group bond enthalpies (nearly all to H, halogens or alkyls, and none of them to Ga or In), ωB97M-V is off by a mean of 10 kJ/mol (3.1%), and passes the marks that were set beforehand. Its changes between like molecules are 18% off, and 40 of the 40 clear ones have the right sign. The other methods' mean errors are PBE0-D3(BJ) 4.7% on 39, r²SCAN-D4 5.4% on 39, ωB97M(2) 3.3%, CCSD(T) 3.3% on 38. Cases that the two ωB97M functionals were probably fitted to don't count for those.", "check_of_the_search": "Of 139 random reactions that were searched again, with 2.5 times the effort and other random starts, 0 of 263 species and 2 of 32 saddles came out over 4 kJ/mol lower. The largest fall in a barrier was 41 kJ/mol (13%). The reaction enthalpies moved by a mean of 0.1 kJ/mol (0.04%). That leaves out 1 whose repeat hadn't ended.", "doubts": ["Pb has a degenerate ground state, whose spin–orbit lowering (about 110 kJ/mol to first order) is treated only roughly, and may be missed in part or wholly. Every method shares that error."], "products_less_reactants": {"enthalpy_at_298_K_kJ_per_mol": {"ωB97M-V": 121.9, "PBE0-D3(BJ)": 118.9, "r²SCAN-D4": 106.2, "ωB97M(2)": 125.6, "CCSD(T)": 123.5, "ωB97M-V in PySCF": 121.1}, "agreement": "The 6 values agree on its sign. They span 19 kJ/mol, or 16% of ωB97M-V's.", "its_parts_kJ_per_mol": {"ωB97M-V electronic energy": 185.9, "spin–orbit shift": -58.9, "PBE0-D3(BJ) zero-point energy": -9.2, "heating to 298 K": 4.1}, "PBE0-D3(BJ)_entropy_at_298_K_J_per_mol_K": 115, "ωB97M-V_Gibbs_energy_at_1_bar_kJ_per_mol": {"298 K": 88, "500 K": 65, "700 K": 42}, "D3(BJ)_dispersion's_part_of_PBE0's_value_kJ_per_mol": 7.2}, "the_broken_bond_in_PBE0-D3(BJ)": {"ligand": "Et", "distances_Å": {"Pb–C": 2.29}, "bond_order": 0.94, "relaxed_force_constant_N_per_m": 148, "ligand's_intrinsic_charge_e": -0.28, "ligand's_Bader_charge_e": -0.38, "electronic_energy_to_part_the_unrelaxed_fragments_kJ_per_mol": 215, "their_relaxation_afterwards_kJ_per_mol": {"the rest": 0, "the ligand": -32}}, "ceilings_on_the_rate": {"method": "A rough ceiling, as no path was searched: the equilibrium constant, times the rate at which the two products would rejoin if every collision of hard spheres 5 Å across did so, and at most kT/h. A barrier to rejoining, a change of spin or the need to line up makes the real rate lower, perhaps by powers of ten. It's the forward rate alone, in the high-pressure limit, so a small molecule at a reactor's pressure can be far slower, and a surface far faster. The rates aren't checked against measurements, and an error of 10 kJ/mol changes one 8-fold at 300 °C. The methods share their entropies, whose error can be tenfold too, and isn't in the spread.", "200 °C": {"log10_of_the_rate_per_s": {"ωB97M-V": 2.4, "PBE0-D3(BJ)": 2.7, "r²SCAN-D4": 4.1, "ωB97M(2)": 2.0, "CCSD(T)": 2.2}, "spread_across_methods_in_powers_of_ten": 2.1, "in_ωB97M-V": {"set_by": "the products' parting", "ΔH_kJ_per_mol": 123, "log10_of_the_prefactor_of_exp(−ΔH/RT)_per_s": 15.9}}, "300 °C": {"log10_of_the_rate_per_s": {"ωB97M-V": 4.7, "PBE0-D3(BJ)": 5.0, "r²SCAN-D4": 6.1, "ωB97M(2)": 4.4, "CCSD(T)": 4.6}, "spread_across_methods_in_powers_of_ten": 1.8, "in_ωB97M-V": {"set_by": "the products' parting", "ΔH_kJ_per_mol": 123, "log10_of_the_prefactor_of_exp(−ΔH/RT)_per_s": 15.9}}, "400 °C": {"log10_of_the_rate_per_s": {"ωB97M-V": 6.3, "PBE0-D3(BJ)": 6.6, "r²SCAN-D4": 7.6, "ωB97M(2)": 6.1, "CCSD(T)": 6.2}, "spread_across_methods_in_powers_of_ten": 1.5, "in_ωB97M-V": {"set_by": "the products' parting", "ΔH_kJ_per_mol": 123, "log10_of_the_prefactor_of_exp(−ΔH/RT)_per_s": 15.9}}}, "species": [{"species": "PbEt", "name": "ethyllead", "formula": "C2H5Pb", "spin": "doublet", "⟨S²⟩_in_ωB97M-V": 0.753, "spins_tried": ["doublet", "quartet"], "starts_relaxed": {"by the learned potential": 34, "by DFT, until clearly higher": 6}, "in_PBE0-D3(BJ)": {"bonds_to_the_centre": [{"ligand": "Et", "count": 1, "distances_Å": {"Pb–C": 2.29}, "bond_order": 0.94, "relaxed_force_constant_N_per_m": 148, "ligand's_intrinsic_charge_e": -0.28}], "centre's_charge_e": {"intrinsic": 0.28, "Bader": 0.38}, "centre's_intrinsic_spin_population": 1.01, "dipole_moment_D": 0.08, "highest_filled_level_eV": -4.42, "orbital_gap_eV": 1.79, "zero_point_energy_kJ_per_mol": 165.0, "entropy_at_298_K_J_per_mol_K": 316, "strongest_harmonic_infrared_bands_[cm⁻¹,km/mol]": [[416, 32], [3016, 72], [3027, 20], [3080, 23], [3106, 40]], "atoms_Å": "Pb 0.000 0.000 0.000; C -1.202 0.877 -2.901; C 0.064 0.328 -2.265; H -2.056 0.217 -2.735; H -1.472 1.852 -2.486; H -1.099 1.005 -3.985; H 0.922 0.986 -2.442; H 0.342 -0.642 -2.694"}}, {"species": "Pb", "name": "lead atom", "formula": "Pb", "spin": "triplet", "⟨S²⟩_in_ωB97M-V": 2.004, "spins_tried": ["singlet", "triplet"], "electronic_energies_of_other_low_spins_over_this_one_kJ_per_mol": {"broken-symmetry singlet (a mixture of spins, with ⟨S²⟩ = 1.01 in ωB97M-V)": {"ωB97M-V": 20.3, "PBE0-D3(BJ)": 26.5, "r²SCAN-D4": 22.1, "ωB97M(2)": 25.0}}, "in_PBE0-D3(BJ)": {"centre's_intrinsic_spin_population": 2.0, "dipole_moment_D": 0.0, "highest_filled_level_eV": -4.8, "orbital_gap_eV": 1.74, "zero_point_energy_kJ_per_mol": 0.0, "entropy_at_298_K_J_per_mol_K": 175, "atoms_Å": "Pb 0.000 0.000 0.000"}}, {"species": "Et", "name": "ethyl radical", "formula": "C2H5", "smiles": "[CH2]C", "spin": "doublet", "⟨S²⟩_in_ωB97M-V": 0.753}], "run_times": ["search over shapes, conformers and spins, with the learned potential OrbMol-v2, 2 runs (7 to 8 atoms): 14 to 25 s each on 4 vCPUs (AMD EPYC, Intel Xeon).", "PBE0-D3(BJ) relaxations and vibrations, in our DFT code, 3 runs (1 to 8 atoms): 20 to 654 s each on 4 vCPUs (AMD EPYC).", "single points in four functionals, with PBE0's charges and bond orders, in our DFT code, 4 runs (1 to 8 atoms): 19 to 164 s each on 4 vCPUs (AMD EPYC).", "PBE0 single points without and with spin–orbit coupling, in our DFT code, 3 runs (1 to 8 atoms): 6 to 44 s each on 4 vCPUs (AMD EPYC).", "CCSD(T) in a triple-zeta basis, and MP2 in a quadruple-zeta one, in our DFT code (8 atoms): 192 s on 8 vCPUs (AMD EPYC).", "CCSD(T) in a triple-zeta basis, and MP2 in a quadruple-zeta one, in our DFT code, 2 runs (1 to 7 atoms): 9 to 11 s each on 4 vCPUs (AMD EPYC).", "PBE0-D3(BJ) single points of the two unrelaxed fragments, in our DFT code (1 atoms): 9 s on 4 vCPUs (AMD EPYC)."]}